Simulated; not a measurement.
{"formula": "Mg6Se5S", "space_group": "C2/m", "property": "electric field gradients and quadrupole couplings", "method": {"name": "r²SCAN", "program": "dft", "known_error": "In our tests on 74 crystals, 83 quadrupole couplings of various elements lay typically 10% from the measured ones, and within 25% four times in five, though small ones can be far off."}, "notes": ["The gradients are for atoms at rest. Vzz is the tensor's principal value of largest size. A coupling is the size of eQVzz/h, for the isotope's tabulated quadrupole moment Q (Stone, IAEA, INDC(NDS)-0833, 2021). A site's number counts its element's sites in the structure's order.", "The remaining notes are on the crystal's structure and ground state.", "The gap in r²SCAN is typically 20 to 30% too narrow, by our tests."], "caution": "Some of these results are doubtful; see the notes after them.", "values": {"sites": {"Mg1": {"Vzz_1e21_V_per_m2": 0.22, "asymmetry": 0.17, "Vzz_axis": "along its bonds to S and Se", "isotope": "25Mg", "quadrupole_coupling_size_MHz": 1.05, "highest_NQR_line_MHz": 0.313}, "Mg2": {"Vzz_1e21_V_per_m2": 0.23, "asymmetry": 0.07, "Vzz_axis": "along its bonds to S and Se", "isotope": "25Mg", "quadrupole_coupling_size_MHz": 1.12, "highest_NQR_line_MHz": 0.335}, "Se1": {"Vzz_1e21_V_per_m2": 1.97, "asymmetry": 0.3}, "Se2": {"Vzz_1e21_V_per_m2": 1.2, "asymmetry": 0.85}, "Se3": {"Vzz_1e21_V_per_m2": -1.67, "asymmetry": 0.05}, "S": {"Vzz_1e21_V_per_m2": 0.148, "asymmetry": 0.13, "isotope": "33S", "quadrupole_coupling_size_MHz": 0.249, "highest_NQR_line_MHz": 0.125}}}, "structure": {"cell": {"a": 6.65, "b": 11.519, "c": 6.648, "beta": 109.47}, "sites": [["Mg", "4i", 0.2573, 0, 0.7463], ["Mg", "8j", 0.2447, 0.3375, 0.7469], ["Se", "2a", 0, 0, 0], ["Se", "4g", 0, 0.3331, 0], ["Se", "4h", 0, 0.1669, 0.5], ["S", "2d", 0, 0.5, 0.5]], "relaxed_in": "r²SCAN", "starting_structure": "a calculated one from the Alexandria database"}, "ground_state": {"method": "r²SCAN", "program": "dft", "energy_above_hull_meV_per_atom": 16, "magnetic_order": "none"}, "notes_on_the_results": {"notes": ["Where the asymmetry is near 1, Vzz's sign and axis say little."]}, "run_times": {"this_property": ["r²SCAN single point with electric field gradients (12 atoms, 180 k-points): 14 s on 4 vCPUs (AMD EPYC)."]}}